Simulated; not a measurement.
{"material": "amorphous SiO₂/largely crystalline HfO₂ with an oxide layer of La, at 3.6×10¹⁴ cations/cm²", "family": "thinner and thicker dipole layers between amorphous silica and largely crystalline hafnia", "design": {"dopant": "La", "codopant": null, "share": 50, "cations": 4}, "added_cations_1e14_per_cm2": {"La": 3.63}, "method": "Learned potentials made this structure. NEP89 quenched the two films, and PET-MAD relaxed them, and then, with every mass set to 25 u, melted the middle of the stack at 5000 K, held it at 3200 K for 4.5 ps, cooled it to 1400 K in 9 ps and then to 100 K, and relaxed it. r²SCAN at 500 eV (PAW, Γ point, dipole correction) then relaxed it for up to 12 steps, towards 0.12 eV/Å. Atoms tagged 0 stayed where the potentials put them, and those tagged 2 moved as one body. The undoped stacks' and crystalline oxides' values were calculated beforehand in the DFT code, with the same PAW files. A threshold shift is the vacuum step of a blank, which is the same stack with a layer of HfO₂, less this stack's. The blank's layer has as many cations as this one. What HSE06 adds to the blank is taken from a blank with eight. No cell was tested for whether bonds still join the silica to the hafnia.", "check_against_measurements": "At this dose the method failed its check. With La, Al and Y, mean shifts from the blank were 0.165 V off, where predicting no shift gives 0.166, though the three came out in the measured order. From the stack with no layer, which wasn't the check's zero, they were 0.05 V off. The measured values were interpolated or scaled from other doses, and the other elements and quantities are unchecked at this one. Measured with La alone, in other stacks: −55 mV for each 10¹⁴/cm² (Suarez-Segovia et al., IEEE Electron Device Letters), and −0.35 V from a cap of unknown dose (Sato et al., VLSI Symposium 2008).", "limits": "There is no silicon channel, gate metal or fixed charge, and the layer was put at the interface by hand. The potentials have no explicit long-range electrostatics. PET-MAD's energies favour large dipoles more than r²SCAN's do, so it probably exaggerates differences between layers. The slab's free faces can set its gap. The melt's height is fixed by an assumed volume for each oxide, which the added thickness mostly repeats.", "note": "This is one small glass. Its step scatters from glass to glass by 0.6 to 1.2 V, depending on the layer, so only the mean of many is a prediction. A state's shares are as the DFT code divides it among the atoms, and another division would give other shares.", "zero_of_the_shifts": "The blank only adds HfO₂ to HfO₂, which should shift nothing, yet its vacuum step lies 0.21 ± 0.05 V from that of the stack with no layer, for an unknown cause. So the zero of these shifts is unsure by about that much, and those from the blank were mostly more negative than the measured ones.", "threshold_shift_of_all_cells_V": {"mean": -0.358, "standard_error": 0.069, "cells": 128, "mean_from_the_stack_with_no_layer": -0.145}, "r2SCAN": {"vacuum_step_hafnia_less_silica_eV": -1.387, "slab_gap_eV": 3.911, "highest_filled_state_shares": {"O": 0.94, "Si": 0.01, "Hf": 0.03, "La": 0.03}, "lowest_empty_state_shares": {"O": 0.4, "Si": 0.0, "Hf": 0.6, "La": 0.0}, "threshold_shift_V": 0.467, "largest_force_left_eV_per_angstrom": 0.095, "dopants": {"La": {"effective_coordination_number": 5.46, "oxygen_bond_angstrom": 2.434, "share_of_its_oxygens_on_Si": 0.35, "share_of_its_oxygens_on_Hf": 0.65}}, "Si_O_Si_bridges": 44, "oxygens_on_one_Si": 8, "O_O_bonds": 0}, "structure_from_the_learned_potentials": {"cell_angstrom": [10.5, 10.5, 28.0], "elements": "O Si O Si O O O O O O Si O Si O O O O Si O Si O O O Si O O Si O O O O Si Si Si O O Si O Si O O O O O O O Si Si Si O Si O Si Si O Si O O O O Si O Si Si O O O O O O Si O O Hf O O Hf Hf Hf Hf O Hf O O Hf O Hf Hf Hf Hf O Hf O O O Hf O O Hf Hf O O O O O O O O O O O Hf Hf O O O O O Hf O Hf Hf O Hf Hf O O O Hf O O O O O O O Hf O O O O O O O O La O O La O La La O O", "tags": "0111001110100100101001000110011000001110001100011101000001111011111110112112122221121222211112211221122221221212112122212112111222211211111212111111111111", "positions_angstrom": [[3.092, 1.121, 7.636], [0.718, 7.557, 11.82], [5.271, 5.913, 9.919], [5.76, 9.308, 10.909], [2.183, 6.984, 5.845], [3.866, 6.94, 7.886], [1.737, 2.383, 9.46], [10.444, 7.167, 10.479], [8.032, 6.84, 16.907], [9.058, 6.115, 8.554], [2.724, 9.959, 11.092], [5.565, 9.463, 7.478], [1.804, 0.98, 8.602], [0.474, 4.651, 9.819], [3.583, 2.873, 5.822], [0.832, 9.074, 6.484], [9.484, 1.561, 9.952], [8.568, 6.41, 7.044], [1.939, 10.314, 9.696], [7.041, 9.083, 8.04], [3.903, 4.361, 8.119], [10.228, 7.926, 13.004], [1.005, 6.893, 8.157], [4.42, 4.039, 6.605], [9.868, 6.897, 6.155], [6.756, 5.489, 11.984], [6.922, 1.477, 11.743], [9.535, 0.22, 5.476], [8.294, 2.97, 8.105], [0.335, 2.645, 11.771], [1.983, 8.575, 11.67], [8.001, 0.454, 6.008], [0.483, 0.132, 6.21], [3.167, 1.306, 6.031], [6.786, 10.088, 5.27], [8.024, 4.979, 6.421], [2.729, 5.515, 11.627], [6.902, 1.748, 10.117], [7.598, 4.134, 12.238], [7.524, 7.674, 7.286], [7.779, 2.079, 5.83], [0.487, 0.898, 7.657], [6.812, 9.091, 9.654], [0.265, 6.155, 17.411], [7.997, 10.326, 7.538], [5.934, 3.531, 6.812], [3.774, 6.914, 6.241], [8.24, 2.576, 9.666], [1.188, 3.376, 10.591], [2.731, 0.462, 12.335], [7.532, 3.424, 6.754], [4.134, 5.945, 12.35], [3.947, 5.738, 8.992], [5.308, 9.598, 5.881], [4.627, 8.132, 5.53], [0.841, 7.464, 6.633], [4.285, 0.281, 5.464], [6.187, 0.041, 11.904], [4.213, 9.545, 10.523], [8.437, 1.377, 12.323], [9.866, 1.316, 11.537], [4.343, 5.45, 5.777], [0.034, 6.136, 9.246], [5.533, 6.328, 11.48], [8.283, 3.807, 10.749], [1.474, 6.174, 12.396], [2.465, 3.912, 11.558], [2.764, 5.976, 10.073], [5.812, 7.895, 11.72], [1.712, 0.873, 5.399], [4.075, 9.941, 15.659], [6.462, 2.884, 12.468], [3.78, 3.028, 20.723], [6.674, 8.312, 17.445], [2.676, 4.801, 18.964], [8.981, 8.274, 22.677], [1.289, 8.173, 17.286], [10.278, 3.023, 22.306], [2.366, 8.275, 21.205], [5.03, 3.023, 22.307], [6.501, 10.023, 20.915], [6.631, 1.225, 17.427], [5.159, 1.164, 18.842], [9.03, 6.522, 20.72], [9.347, 10.019, 18.59], [8.98, 1.276, 22.677], [10.277, 6.522, 22.305], [10.279, 10.022, 22.306], [7.614, 1.273, 21.202], [1.765, 4.762, 16.798], [2.634, 8.305, 19.052], [4.099, 3.037, 18.518], [0.33, 10.054, 17.151], [9.03, 10.022, 20.72], [3.732, 8.276, 22.681], [4.045, 6.49, 18.601], [7.872, 9.996, 17.134], [3.731, 4.78, 22.682], [2.365, 4.776, 21.206], [4.291, 6.542, 15.09], [4.004, 8.585, 14.8], [0.922, 4.773, 22.728], [3.731, 1.276, 22.68], [8.981, 4.775, 22.678], [1.252, 6.525, 20.917], [1.215, 1.396, 15.282], [9.031, 3.024, 20.719], [6.174, 8.272, 22.726], [0.861, 7.963, 15.39], [6.503, 3.023, 20.917], [5.996, 5.849, 14.653], [5.029, 10.022, 22.307], [1.259, 1.443, 17.336], [7.863, 8.243, 19.084], [6.173, 1.273, 22.728], [5.208, 8.348, 18.867], [1.252, 3.024, 20.918], [1.252, 10.025, 20.917], [7.616, 4.773, 21.202], [7.825, 1.26, 19.092], [2.364, 1.275, 21.206], [9.182, 6.591, 18.568], [10.365, 8.254, 18.8], [7.614, 8.274, 21.202], [3.957, 9.987, 18.675], [5.192, 4.792, 18.527], [5.3, 6.861, 16.872], [3.78, 10.024, 20.722], [5.028, 6.522, 22.306], [6.501, 6.523, 20.915], [3.781, 6.526, 20.722], [8.264, 4.772, 18.942], [10.336, 1.262, 18.863], [0.923, 8.274, 22.73], [8.022, 2.659, 16.952], [2.599, 1.171, 18.983], [9.157, 2.924, 18.58], [2.761, 2.892, 17.0], [0.322, 3.336, 17.558], [0.923, 1.273, 22.73], [0.894, 4.562, 15.058], [6.173, 4.772, 22.728], [5.384, 9.969, 16.732], [2.888, 9.829, 16.855], [2.804, 6.66, 16.964], [1.082, 9.875, 13.938], [0.049, 10.497, 12.031], [3.458, 4.764, 15.338], [6.631, 4.688, 16.502], [3.986, 0.812, 14.892], [9.929, 6.115, 14.516], [2.781, 2.643, 14.232], [5.404, 2.728, 16.896], [8.608, 4.467, 13.427]]}, "structure_after_r2SCAN": {"cell_angstrom": [10.5, 10.5, 28.0], "elements": "O Si O Si O O O O O O Si O Si O O O O Si O Si O O O Si O O Si O O O O Si Si Si O O Si O Si O O O O O O O Si Si Si O Si O Si Si O Si O O O O Si O Si Si O O O O O O Si O O Hf O O Hf Hf Hf Hf O Hf O O Hf O Hf Hf Hf Hf O Hf O O O Hf O O Hf Hf O O O O O O O O O O O Hf Hf O O O O O Hf O Hf Hf O Hf Hf O O O Hf O O O O O O O Hf O O O O O O O O La O O La O La La O O", "tags": "0111001110100100101001000110011000001110001100011101000001111011111110112112122221121222211112211221122221221212112122212112111222211211111212111111111111", "positions_angstrom": [[3.092, 1.121, 7.636], [0.733, 7.489, 11.787], [5.306, 5.885, 9.848], [5.778, 9.211, 10.883], [2.183, 6.984, 5.845], [3.866, 6.94, 7.886], [1.745, 2.368, 9.443], [10.44, 7.13, 10.461], [8.633, 6.366, 16.381], [9.058, 6.115, 8.554], [2.754, 9.855, 11.004], [5.565, 9.463, 7.478], [1.804, 0.98, 8.602], [0.49, 4.634, 9.793], [3.583, 2.873, 5.822], [0.832, 9.074, 6.484], [9.503, 1.436, 9.906], [8.568, 6.41, 7.044], [1.962, 10.266, 9.639], [7.041, 9.083, 8.04], [3.903, 4.361, 8.119], [10.235, 7.781, 12.982], [1.005, 6.893, 8.157], [4.42, 4.039, 6.605], [9.868, 6.897, 6.155], [6.924, 5.399, 11.74], [6.936, 1.376, 11.675], [9.535, 0.22, 5.476], [8.294, 2.97, 8.105], [0.321, 2.6, 11.712], [1.99, 8.51, 11.623], [8.001, 0.454, 6.008], [0.483, 0.132, 6.21], [3.167, 1.306, 6.031], [6.786, 10.088, 5.27], [8.024, 4.979, 6.421], [2.793, 5.438, 11.599], [6.92, 1.662, 10.057], [7.626, 4.019, 12.206], [7.524, 7.674, 7.286], [7.779, 2.079, 5.83], [0.487, 0.898, 7.657], [6.842, 9.054, 9.643], [0.834, 5.733, 16.972], [7.997, 10.326, 7.538], [5.934, 3.531, 6.812], [3.774, 6.914, 6.241], [8.276, 2.473, 9.632], [1.182, 3.351, 10.567], [2.824, 0.408, 12.2], [7.532, 3.424, 6.754], [4.243, 5.826, 12.28], [3.947, 5.738, 8.992], [5.308, 9.598, 5.881], [4.627, 8.132, 5.53], [0.841, 7.464, 6.633], [4.285, 0.281, 5.464], [6.164, -0.032, 11.854], [4.23, 9.377, 10.466], [8.442, 1.256, 12.268], [9.893, 1.234, 11.499], [4.343, 5.45, 5.777], [0.035, 6.115, 9.225], [5.652, 6.244, 11.393], [8.371, 3.647, 10.765], [1.527, 6.106, 12.33], [2.51, 3.846, 11.488], [2.787, 5.973, 10.077], [5.905, 7.8, 11.682], [1.712, 0.873, 5.399], [4.618, 9.518, 15.202], [6.451, 2.783, 12.404], [4.398, 2.539, 20.24], [7.229, 7.829, 16.937], [3.29, 4.342, 18.511], [9.599, 7.786, 22.195], [1.884, 7.727, 16.889], [10.896, 2.534, 21.823], [2.984, 7.787, 20.722], [5.648, 2.535, 21.825], [7.119, 9.535, 20.433], [7.215, 0.756, 16.906], [5.768, 0.701, 18.348], [9.648, 6.034, 20.237], [9.895, 9.556, 18.097], [9.598, 0.788, 22.195], [10.896, 6.034, 21.823], [10.897, 9.534, 21.824], [8.233, 0.785, 20.719], [2.294, 4.29, 16.368], [3.235, 7.846, 18.583], [4.734, 2.592, 18.04], [0.874, 9.61, 16.641], [9.648, 9.534, 20.238], [4.35, 7.788, 22.198], [4.67, 6.005, 18.134], [8.449, 9.509, 16.614], [4.349, 4.292, 22.199], [2.983, 4.288, 20.723], [4.635, 6.125, 14.695], [4.548, 8.16, 14.372], [1.54, 4.285, 22.245], [4.349, 0.788, 22.198], [9.599, 4.286, 22.196], [1.871, 6.037, 20.434], [1.693, 1.1, 14.98], [9.649, 2.535, 20.237], [6.792, 7.784, 22.243], [1.483, 7.525, 14.988], [7.121, 2.534, 20.434], [6.252, 5.328, 14.159], [5.647, 9.534, 21.824], [1.857, 1.012, 16.982], [8.432, 7.755, 18.582], [6.792, 0.785, 22.246], [5.815, 7.876, 18.402], [1.87, 2.535, 20.436], [1.87, 9.537, 20.435], [8.234, 4.285, 20.72], [8.4, 0.766, 18.593], [2.983, 0.786, 20.723], [9.737, 6.127, 18.101], [10.927, 7.81, 18.34], [8.233, 7.786, 20.72], [4.576, 9.525, 18.2], [5.804, 4.328, 18.039], [5.872, 6.394, 16.39], [4.398, 9.536, 20.239], [5.647, 6.034, 21.823], [7.119, 6.034, 20.432], [4.399, 6.038, 20.239], [8.859, 4.301, 18.476], [10.897, 0.781, 18.419], [1.541, 7.785, 22.247], [8.629, 2.159, 16.447], [3.208, 0.671, 18.554], [9.708, 2.452, 18.101], [3.344, 2.442, 16.595], [0.921, 2.898, 17.22], [1.541, 0.784, 22.247], [1.27, 4.154, 14.712], [6.792, 4.284, 22.245], [5.942, 9.492, 16.27], [3.442, 9.421, 16.415], [3.369, 6.204, 16.545], [1.084, 9.661, 13.928], [0.107, 10.438, 12.002], [3.825, 4.319, 14.889], [7.2, 4.202, 15.823], [4.592, 0.417, 14.491], [10.333, 5.785, 14.375], [3.308, 2.195, 13.787], [6.0, 2.274, 16.402], [8.593, 4.219, 13.469]]}, "run_times": ["melt and quench of 2 cells with the learned potential PET-MAD, 64 runs (154 atoms): 1,943 to 4,357 s each on 4 vCPUs (AMD EPYC, Intel Xeon).", "r²SCAN relaxation, 128 runs (154 atoms): 103 to 865 s each on 16 vCPUs (AMD EPYC, Intel Xeon).", "HSE06 single point, 4 runs (154 atoms): 361 to 417 s each on 16 vCPUs (AMD EPYC)."]}